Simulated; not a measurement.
{"formula": "Dy2Ru3Ge5", "space_group": "Ibam", "property": "plasma frequency and Fermi velocity", "method": {"name": "r²SCAN", "program": "Our DFT code and BoltzTraP2 26.3.1", "known_error": "In our tests on 28 metals, its plasma frequencies missed the measured ones by 13% in the median and were mostly too high, most of all in the magnets Fe and FeSn, at 1.7 and 2.6 times the measured."}, "notes": ["BoltzTraP2 interpolated the bands from 14478 irreducible k-points. The sums over the Fermi surface are at 300 K, without spin–orbit coupling. The plasma frequency is Drude's, unscreened. All electrons are taken to have one mean free path λ, which isn't calculated. Correlations that make electrons heavier are left out.", "The remaining notes are on the crystal's structure and ground state.", "Dy is calculated as trivalent, with its 4f electrons held in the core, so their moment and levels are left out. Its PAW file is pslibrary's, regenerated with an added f projector that was set by agreement with VASP."], "caution": "Some of these results are doubtful; see the notes after them.", "structure": {"cell": {"a": 9.8, "b": 12.408, "c": 5.739}, "sites": [["Dy", "8j", 0.2311, 0.3609, 0], ["Ru", "4a", 0, 0, 0.25], ["Ru", "8j", 0.092, 0.6473, 0], ["Ge", "4b", 0.5, 0, 0.25], ["Ge", "8g", 0, 0.2076, 0.25], ["Ge", "8j", 0.1746, 0.0886, 0]], "relaxed_in": "r²SCAN", "starting_structure": "a calculated one from the Materials Project"}, "values": {"plasma_frequency_eV": 1.46, "rms_fermi_velocity_1e5_m_per_s": 3.43, "resistivity_times_mean_free_path_1e-16_ohm_m2": 85.7, "lowest_plasma_frequency_eV": 0.8, "highest_plasma_frequency_eV": 1.94, "resistivity_times_mean_free_path_along_best_axis_1e-16_ohm_m2": 52.9, "resistivity_times_mean_free_path_along_worst_axis_1e-16_ohm_m2": 219}, "ground_state": {"method": "r²SCAN", "program": "our DFT code", "energy_above_hull_meV_per_atom": 0, "magnetic_order_without_4f_moments": "none"}, "notes_on_the_results": {"notes": ["The plasma frequency is 1.94 eV along c, 1.42 along a and 0.80 along b, with a root mean square of 1.46. On their own k-mesh, these sums have 0.12 states per eV and atom at the Fermi level.", "The resistivity times λ is 52.9 × 10⁻¹⁶ Ω m² along c, 86.7 along a and 219 along b, with a harmonic mean of 85.7.", "In this method it has few carriers, whose number rests on a slight overlap of the bands, so these figures are only rough."]}, "run_times": {"this_property": ["Our DFT code, r²SCAN single point with band energies, 32 runs (20 atoms, 144 k-points): from 20 s (bands at 51 k-points) to 2.9 min (bands at 1,013 k-points) on 16 vCPUs (AMD EPYC), summing to 68 min.", "BoltzTraP2, band interpolation and Boltzmann transport, 5 runs (20 atoms): from 2 s (8 bands, 106 irreducible k-points) to 14 s (8 bands, 1,926 irreducible k-points) on 4 vCPUs (AMD EPYC), summing to 27 s.", "BoltzTraP2, band interpolation and Boltzmann transport, 2 runs (20 atoms, 8 bands): 81 s (5,067 irreducible k-points) and 13 min (14,478 irreducible k-points) on 32 vCPUs.", "Together these used 26 vCPU-hours."]}}